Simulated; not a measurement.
{"material": "amorphous Hf₀.₆Al₀.₄O₁.₈ on Ge", "family": "amorphous insulators on silicon, germanium and other cubic channels", "design": {"channel": "Ge", "host": "Hf", "guest": "Al", "share": 0.4, "nitrogen": 0}, "what": "one periodic stack of amorphous Hf₀.₆Al₀.₄O₁.₈ and Ge(001), with two interfaces", "formula": "Al18Hf27Ge88O97", "method": "A stack is periodic, with two abrupt interfaces on Ge(001), and has no native oxide, interlayer, hydrogen or fixed charge. The insulator has just enough extra anions to take the electrons of the faces' cut bonds. The insulator was melted and quenched between the faces by the learned potential PET-MAD, with every mass set to 25 u, under restraints that keep the channel whole, its back bonds free of anions, the anions apart and the film unpolarised. Then r²SCAN relaxed it for up to about eight steps at one k-point, with the channel's inner planes held, and lined up the two sides by the potentials at their atoms. The insulator's edges are medians over 6 cells of the glass alone, which PET-MAD quenched and r²SCAN relaxed. They are from PBE0 with 1/ε∞ of exact exchange, in one snapshot of PET-MAD's zero-point and 300 K vibrations. The channel's edges are HSE06's at r²SCAN's lattice, with the valence edge raised as spin–orbit coupling raises r²SCAN's. The code is our DFT code, but for the channel's lattice and spin–orbit shift and the glass's ε∞, which are VASP's.", "check_against_measurements": {"summary": "This method failed its check, against internal photoemission from one group on 12 channels and photoemission from seven groups on silicon. Between channels, a change in the insulator's conduction edge over the channel's valence edge was 0.68 eV off (root mean square), where 0.5 was allowed and predicting no change gives 0.70. A change of insulator was 0.69 eV off for electrons, against 0.64, and 0.87 for holes, against 0.92. Without silica, both were about twice as far off as predicting no change. Against internal photoemission, the conduction edges of insulators other than silica lay 0.5 eV too low on silicon, on average, and 0.5 eV too high on germanium. Barriers for holes were 0.7 eV too high on average, and Al₂O₃'s and HfO₂'s on silicon 0.9 to 2.3 eV too high. Nine of the alloy channels weren't compared, SiGe among them. The channel's gap, which the barrier for electrons subtracts, is unchecked, as are the density, the permittivity and the bonds.", "properties": {}}, "caveats": ["The potential feels no long-range field, and it sets where the ions near the interface end up, and so the interface's dipole. Melting eight pairs again in r²SCAN moved their mean barriers by up to 0.7 eV, and the standard errors leave that out.", "A stack has a gap if r²SCAN gives it over 0.3 eV at its one k-point. The others are averaged in, and the mean is unsound if they are the majority.", "By our own rule, a cell is partly crystallised if its cations' strongest Bragg peak is over half a perfect crystal's. Glassy ones have 0.15 to 0.4 of it, and some lie between.", "The hybrid's gaps of these glasses can miss those of real films by about 2 eV either way. Silica's is 9.9 eV against a measured 8.9 (Afanas'ev and Stesmans, 2000)."], "against_photoemission": "This very pair wasn't compared. In the check's HfO₂ on Ge, the insulator's conduction edge over the channel's valence edge is 0.52 eV above one group's measured value, and the barrier for holes is within 0.1 eV of what follows from that group's gap of the insulator. This design may miss by another amount.", "this_stack": {"electron_barrier_ev": 3.109, "hole_barrier_ev": 2.848, "r2scan_gap_at_one_k_point_ev": 0.619}, "mean_of_all_stacks": {"electron_barrier_ev": 2.823, "hole_barrier_ev": 3.141, "percent_with_a_gap": 100.0}, "partly_crystallised": false, "strongest_bragg_peak_of_the_cations": 0.241, "mean_atom_of_the_channel_faces": {"bonds_to_insulator_anions": 2.0, "bonds_to_insulator_cations": 0.0, "bonds_along_the_face": 0.0, "share_with_under_four_bonds": 0.125}, "largest_force_left_ev_angstrom": 0.14, "quench_ps": 13.8, "structure_from_learned_potential": {"lattice_angstrom": [[11.361, 0.0, 0.0], [0.0, 11.361, 0.0], [0.0, 0.0, 30.354]], "sites_fractional": [["Ge", 0.9084, 0.922, 0.4708], ["Ge", 0.3068, 0.2234, 0.4921], ["Ge", 0.0057, 0.4159, 0.4356], ["Ge", 0.2976, 0.7987, 0.4804], ["Ge", 0.5289, 0.9858, 0.4505], ["Ge", 0.7929, 0.2513, 0.4711], ["Ge", 0.5457, 0.5262, 0.4716], ["Ge", 0.8104, 0.6793, 0.4761], ["Ge", 0.21, 0.3707, 0.4307], ["Ge", 0.377, 0.1241, 0.4223], ["Ge", 0.1193, 0.8854, 0.4357], ["Ge", 0.3928, 0.6391, 0.4281], ["Ge", 0.6369, 0.3673, 0.4267], ["Ge", 0.8771, 0.103, 0.4204], ["Ge", 0.6616, 0.8461, 0.4173], ["Ge", 0.9014, 0.5962, 0.4111], ["Ge", 0.9953, 0.249, 0.3765], ["Ge", 0.2421, 0.9992, 0.3787], ["Ge", 0.0131, 0.7556, 0.377], ["Ge", 0.2686, 0.5167, 0.3764], ["Ge", 0.5028, 0.254, 0.3772], ["Ge", 0.7473, 0.9977, 0.3715], ["Ge", 0.5065, 0.7531, 0.3742], ["Ge", 0.7441, 0.4933, 0.3732], ["Ge", 0.125, 0.125, 0.3275], ["Ge", 0.375, 0.375, 0.3275], ["Ge", 0.125, 0.625, 0.3275], ["Ge", 0.375, 0.875, 0.3275], ["Ge", 0.625, 0.125, 0.3275], ["Ge", 0.875, 0.375, 0.3275], ["Ge", 0.625, 0.625, 0.3275], ["Ge", 0.875, 0.875, 0.3275], ["Ge", 0.0, 0.0, 0.2807], ["Ge", 0.25, 0.25, 0.2807], ["Ge", 0.0, 0.5, 0.2807], ["Ge", 0.25, 0.75, 0.2807], ["Ge", 0.5, 0.0, 0.2807], ["Ge", 0.75, 0.25, 0.2807], ["Ge", 0.5, 0.5, 0.2807], ["Ge", 0.75, 0.75, 0.2807], ["Ge", 0.125, 0.375, 0.2339], ["Ge", 0.375, 0.125, 0.2339], ["Ge", 0.125, 0.875, 0.2339], ["Ge", 0.375, 0.625, 0.2339], ["Ge", 0.625, 0.375, 0.2339], ["Ge", 0.875, 0.125, 0.2339], ["Ge", 0.625, 0.875, 0.2339], ["Ge", 0.875, 0.625, 0.2339], ["Ge", 0.0, 0.25, 0.1871], ["Ge", 0.25, 0.0, 0.1871], ["Ge", 0.0, 0.75, 0.1871], ["Ge", 0.25, 0.5, 0.1871], ["Ge", 0.5, 0.25, 0.1871], ["Ge", 0.75, 0.0, 0.1871], ["Ge", 0.5, 0.75, 0.1871], ["Ge", 0.75, 0.5, 0.1871], ["Ge", 0.125, 0.125, 0.1404], ["Ge", 0.375, 0.375, 0.1404], ["Ge", 0.125, 0.625, 0.1404], ["Ge", 0.375, 0.875, 0.1404], ["Ge", 0.625, 0.125, 0.1404], ["Ge", 0.875, 0.375, 0.1404], ["Ge", 0.625, 0.625, 0.1404], ["Ge", 0.875, 0.875, 0.1404], ["Ge", 0.9952, 0.0048, 0.092], ["Ge", 0.2438, 0.2576, 0.0922], ["Ge", 0.9966, 0.5039, 0.0962], ["Ge", 0.2509, 0.7515, 0.093], ["Ge", 0.4918, 0.0099, 0.0931], ["Ge", 0.7483, 0.2485, 0.0914], ["Ge", 0.493, 0.509, 0.0911], ["Ge", 0.7409, 0.7593, 0.0921], ["Ge", 0.1191, 0.3888, 0.0474], ["Ge", 0.373, 0.1435, 0.0442], ["Ge", 0.1232, 0.8774, 0.049], ["Ge", 0.3663, 0.6339, 0.0402], ["Ge", 0.6176, 0.3783, 0.0475], ["Ge", 0.8745, 0.1272, 0.0414], ["Ge", 0.613, 0.8904, 0.0452], ["Ge", 0.872, 0.6274, 0.0521], ["Ge", 0.9777, 0.2884, 0.0006], ["Ge", 0.2525, 0.0017, 0.0033], ["Ge", 0.0123, 0.7312, 0.0066], ["Ge", 0.2264, 0.5142, 0.9943], ["Ge", 0.4742, 0.2922, 0.9962], ["Ge", 0.7223, 0.0271, 0.996], ["Ge", 0.469, 0.7896, 0.9955], ["Ge", 0.7631, 0.4889, 0.0067], ["O", 0.5607, 0.9648, 0.7284], ["O", 0.4979, 0.4793, 0.5239], ["O", 0.9392, 0.046, 0.8034], ["O", 0.9415, 0.799, 0.8282], ["O", 0.2678, 0.2646, 0.5973], ["O", 0.1013, 0.1825, 0.8737], ["Al", 0.2313, 0.9177, 0.7187], ["Al", 0.7423, 0.8048, 0.6066], ["Hf", 0.1097, 0.0803, 0.8195], ["O", 0.1065, 0.631, 0.977], ["O", 0.2748, 0.73, 0.8556], ["O", 0.415, 0.8462, 0.6145], ["O", 0.7369, 0.6533, 0.6012], ["Hf", 0.9465, 0.9912, 0.5805], ["O", 0.492, 0.5035, 0.7306], ["O", 0.919, 0.807, 0.9716], ["O", 0.5112, 0.633, 0.6509], ["Al", 0.2339, 0.1749, 0.739], ["O", 0.4448, 0.5307, 0.8972], ["Al", 0.3724, 0.4087, 0.9204], ["O", 0.1964, 0.034, 0.9472], ["O", 0.7196, 0.3137, 0.8968], ["Al", 0.0744, 0.1202, 0.9256], ["O", 0.3111, 0.3853, 0.4793], ["O", 0.5364, 0.7652, 0.9437], ["Hf", 0.2598, 0.8835, 0.9093], ["O", 0.896, 0.2058, 0.736], ["O", 0.1531, 0.5248, 0.8492], ["Hf", 0.0923, 0.4523, 0.7769], ["O", 0.2796, 0.4516, 0.6775], ["O", 0.1058, 0.371, 0.6358], ["O", 0.9985, 0.6121, 0.7706], ["O", 0.0031, 0.0962, 0.6727], ["O", 0.7781, 0.0195, 0.7037], ["O", 0.7277, 0.564, 0.6964], ["O", 0.7285, 0.9147, 0.7897], ["Al", 0.7009, 0.0196, 0.6525], ["O", 0.7381, 0.1795, 0.809], ["Al", 0.358, 0.4171, 0.5436], ["O", 0.491, 0.2905, 0.9363], ["O", 0.9189, 0.8529, 0.7348], ["O", 0.9691, 0.4411, 0.7219], ["Hf", 0.8751, 0.5527, 0.5797], ["O", 0.9328, 0.3748, 0.5695], ["Hf", 0.7203, 0.8527, 0.7265], ["O", 0.8219, 0.704, 0.8932], ["Hf", 0.1883, 0.5309, 0.6178], ["O", 0.3938, 0.8512, 0.7905], ["O", 0.0201, 0.3583, 0.824], ["O", 0.0863, 0.7998, 0.9066], ["Hf", 0.1017, 0.2956, 0.569], ["O", 0.5742, 0.7415, 0.7291], ["O", 0.5975, 0.767, 0.8594], ["O", 0.1631, 0.9283, 0.665], ["O", 0.531, 0.6892, 0.5551], ["O", 0.5547, 0.0707, 0.6469], ["Hf", 0.4275, 0.1614, 0.5977], ["O", 0.4177, 0.2434, 0.6579], ["O", 0.4867, 0.034, 0.555], ["Al", 0.0024, 0.7693, 0.7748], ["Al", 0.2737, 0.3085, 0.6527], ["O", 0.6488, 0.1568, 0.9768], ["Al", 0.4651, 0.8486, 0.7413], ["O", 0.3579, 0.9029, 0.9783], ["O", 0.1622, 0.2171, 0.5129], ["O", 0.3613, 0.4006, 0.9829], ["Al", 0.6238, 0.2101, 0.9218], ["O", 0.194, 0.195, 0.6794], ["O", 0.9091, 0.3589, 0.4763], ["Hf", 0.685, 0.3478, 0.8338], ["Hf", 0.6621, 0.0726, 0.5481], ["O", 0.3979, 0.4792, 0.5961], ["Hf", 0.4833, 0.8519, 0.5548], ["Al", 0.3638, 0.4304, 0.7262], ["Hf", 0.2292, 0.8681, 0.6029], ["O", 0.4395, 0.8836, 0.4854], ["O", 0.8686, 0.3892, 0.982], ["O", 0.2783, 0.4564, 0.7773], ["Al", 0.3934, 0.7346, 0.6544], ["O", 0.7835, 0.0815, 0.6055], ["O", 0.7571, 0.3883, 0.7719], ["Hf", 0.4903, 0.128, 0.7055], ["O", 0.4221, 0.8998, 0.8906], ["Al", 0.1469, 0.0812, 0.643], ["Hf", 0.5623, 0.5528, 0.5898], ["Hf", 0.0023, 0.2868, 0.6875], ["Hf", 0.4453, 0.6988, 0.8881], ["Hf", 0.8303, 0.5339, 0.7452], ["O", 0.1997, 0.4563, 0.5566], ["O", 0.0265, 0.5892, 0.6089], ["O", 0.2208, 0.483, 0.9343], ["O", 0.3719, 0.2741, 0.7417], ["Hf", 0.945, 0.0327, 0.7288], ["O", 0.6247, 0.2157, 0.7252], ["O", 0.9613, 0.0245, 0.9195], ["O", 0.8886, 0.6354, 0.5233], ["O", 0.7113, 0.4446, 0.5851], ["O", 0.7737, 0.9328, 0.8674], ["O", 0.4041, 0.2587, 0.5362], ["Hf", 0.1003, 0.3742, 0.8812], ["O", 0.0537, 0.1386, 0.5958], ["O", 0.7117, 0.5486, 0.9575], ["Al", 0.7537, 0.2381, 0.7524], ["O", 0.6059, 0.2173, 0.5831], ["O", 0.2531, 0.1765, 0.8022], ["Hf", 0.7653, 0.7632, 0.8295], ["O", 0.5932, 0.0878, 0.8898], ["O", 0.2994, 0.717, 0.9326], ["O", 0.7787, 0.2131, 0.5274], ["O", 0.9889, 0.503, 0.9068], ["O", 0.2894, 0.337, 0.876], ["O", 0.1557, 0.8218, 0.7657], ["O", 0.0544, 0.2591, 0.9503], ["O", 0.2808, 0.0415, 0.6088], ["O", 0.6611, 0.892, 0.5664], ["Hf", 0.9156, 0.8613, 0.9098], ["O", 0.33, 0.0447, 0.7248], ["O", 0.8709, 0.9918, 0.5217], ["Al", 0.2577, 0.8289, 0.8107], ["O", 0.7276, 0.9339, 0.9496], ["O", 0.2992, 0.801, 0.5396], ["Hf", 0.7802, 0.2858, 0.5938], ["O", 0.8533, 0.3012, 0.6516], ["O", 0.1231, 0.0491, 0.7504], ["O", 0.8862, 0.8525, 0.6074], ["O", 0.6908, 0.8613, 0.657], ["O", 0.6274, 0.0688, 0.4833], ["O", 0.7718, 0.693, 0.7699], ["Hf", 0.1539, 0.6338, 0.901], ["Al", 0.7896, 0.0335, 0.8206], ["O", 0.7424, 0.5152, 0.8466], ["O", 0.5165, 0.3318, 0.8276], ["O", 0.6699, 0.6157, 0.4859], ["Al", 0.579, 0.6009, 0.7033], ["O", 0.3511, 0.8113, 0.703], ["O", 0.1246, 0.2992, 0.7438], ["Hf", 0.8149, 0.5329, 0.9049], ["Hf", 0.6067, 0.9201, 0.9002], ["Hf", 0.3508, 0.3208, 0.8128], ["O", 0.0941, 0.9084, 0.5678], ["O", 0.2535, 0.6948, 0.6312], ["O", 0.1972, 0.9468, 0.8464]]}, "structure_after_r2scan": {"lattice_angstrom": [[11.361, 0.0, 0.0], [0.0, 11.361, 0.0], [0.0, 0.0, 30.354]], "sites_fractional": [["Ge", 0.9061, 0.9212, 0.4792], ["Ge", 0.3053, 0.2158, 0.4869], ["Ge", 0.9889, 0.4123, 0.4338], ["Ge", 0.3002, 0.8005, 0.4798], ["Ge", 0.5371, 0.9758, 0.4512], ["Ge", 0.7883, 0.2442, 0.4706], ["Ge", 0.5339, 0.504, 0.474], ["Ge", 0.7986, 0.6523, 0.4774], ["Ge", 0.1949, 0.4261, 0.4357], ["Ge", 0.3837, 0.1079, 0.4209], ["Ge", 0.122, 0.8954, 0.4374], ["Ge", 0.3956, 0.6384, 0.431], ["Ge", 0.6315, 0.3571, 0.427], ["Ge", 0.8827, 0.0964, 0.4243], ["Ge", 0.6676, 0.8366, 0.4179], ["Ge", 0.8951, 0.6, 0.4088], ["Ge", 0.9928, 0.2439, 0.3771], ["Ge", 0.2428, 0.9934, 0.3769], ["Ge", 0.0148, 0.7604, 0.3775], ["Ge", 0.2736, 0.5232, 0.3732], ["Ge", 0.4998, 0.2487, 0.3764], ["Ge", 0.7514, 0.9975, 0.3728], ["Ge", 0.5073, 0.7514, 0.3747], ["Ge", 0.7384, 0.4889, 0.3735], ["Ge", 0.125, 0.125, 0.3275], ["Ge", 0.375, 0.375, 0.3275], ["Ge", 0.125, 0.625, 0.3275], ["Ge", 0.375, 0.875, 0.3275], ["Ge", 0.625, 0.125, 0.3275], ["Ge", 0.875, 0.375, 0.3275], ["Ge", 0.625, 0.625, 0.3275], ["Ge", 0.875, 0.875, 0.3275], ["Ge", 0.0, 0.0, 0.2807], ["Ge", 0.25, 0.25, 0.2807], ["Ge", 0.0, 0.5, 0.2807], ["Ge", 0.25, 0.75, 0.2807], ["Ge", 0.5, 0.0, 0.2807], ["Ge", 0.75, 0.25, 0.2807], ["Ge", 0.5, 0.5, 0.2807], ["Ge", 0.75, 0.75, 0.2807], ["Ge", 0.125, 0.375, 0.2339], ["Ge", 0.375, 0.125, 0.2339], ["Ge", 0.125, 0.875, 0.2339], ["Ge", 0.375, 0.625, 0.2339], ["Ge", 0.625, 0.375, 0.2339], ["Ge", 0.875, 0.125, 0.2339], ["Ge", 0.625, 0.875, 0.2339], ["Ge", 0.875, 0.625, 0.2339], ["Ge", 0.0, 0.25, 0.1871], ["Ge", 0.25, 0.0, 0.1871], ["Ge", 0.0, 0.75, 0.1871], ["Ge", 0.25, 0.5, 0.1871], ["Ge", 0.5, 0.25, 0.1871], ["Ge", 0.75, 0.0, 0.1871], ["Ge", 0.5, 0.75, 0.1871], ["Ge", 0.75, 0.5, 0.1871], ["Ge", 0.125, 0.125, 0.1404], ["Ge", 0.375, 0.375, 0.1404], ["Ge", 0.125, 0.625, 0.1404], ["Ge", 0.375, 0.875, 0.1404], ["Ge", 0.625, 0.125, 0.1404], ["Ge", 0.875, 0.375, 0.1404], ["Ge", 0.625, 0.625, 0.1404], ["Ge", 0.875, 0.875, 0.1404], ["Ge", 0.998, 0.0007, 0.0922], ["Ge", 0.2469, 0.2542, 0.0924], ["Ge", 0.9982, 0.5015, 0.0956], ["Ge", 0.2526, 0.749, 0.0929], ["Ge", 0.4936, 0.0063, 0.0935], ["Ge", 0.7504, 0.2457, 0.0919], ["Ge", 0.4951, 0.5059, 0.0915], ["Ge", 0.7441, 0.7558, 0.0923], ["Ge", 0.1209, 0.3821, 0.047], ["Ge", 0.3746, 0.1373, 0.0436], ["Ge", 0.1215, 0.8693, 0.0477], ["Ge", 0.3679, 0.6275, 0.0401], ["Ge", 0.621, 0.3748, 0.0477], ["Ge", 0.8756, 0.1214, 0.0417], ["Ge", 0.6145, 0.8854, 0.0458], ["Ge", 0.8724, 0.6227, 0.05], ["Ge", 0.9807, 0.279, 0.0007], ["Ge", 0.2565, 0.9911, 0.0042], ["Ge", 0.015, 0.721, 0.0038], ["Ge", 0.2306, 0.5042, 0.9947], ["Ge", 0.4809, 0.284, 0.9968], ["Ge", 0.7199, 0.0241, 0.9976], ["Ge", 0.4736, 0.7811, 0.9964], ["Ge", 0.7659, 0.4803, 0.0051], ["O", 0.5677, 0.9503, 0.7285], ["O", 0.4874, 0.4602, 0.5271], ["O", 0.9464, 0.0265, 0.8024], ["O", 0.9472, 0.7867, 0.8298], ["O", 0.2912, 0.2699, 0.5949], ["O", 0.1071, 0.1662, 0.8738], ["Al", 0.2443, 0.9028, 0.7194], ["Al", 0.7453, 0.7925, 0.6074], ["Hf", 0.114, 0.0648, 0.8192], ["O", 0.1114, 0.6186, 0.9757], ["O", 0.284, 0.7134, 0.8552], ["O", 0.4247, 0.8339, 0.6146], ["O", 0.7399, 0.6411, 0.6014], ["Hf", 0.9491, 0.9836, 0.5923], ["O", 0.501, 0.4871, 0.7297], ["O", 0.9241, 0.79, 0.9662], ["O", 0.5237, 0.6262, 0.6517], ["Al", 0.2374, 0.1626, 0.739], ["O", 0.4484, 0.5175, 0.8973], ["Al", 0.3776, 0.3955, 0.921], ["O", 0.1987, 0.021, 0.948], ["O", 0.7274, 0.3038, 0.8951], ["Al", 0.076, 0.1038, 0.9251], ["O", 0.317, 0.3638, 0.4623], ["O", 0.5402, 0.7542, 0.9448], ["Hf", 0.2667, 0.8718, 0.9107], ["O", 0.9129, 0.1863, 0.7301], ["O", 0.161, 0.5071, 0.8488], ["Hf", 0.1057, 0.4427, 0.7794], ["O", 0.2841, 0.4348, 0.6794], ["O", 0.1175, 0.3602, 0.6342], ["O", 0.0089, 0.5993, 0.7732], ["O", 0.0002, 0.0351, 0.6601], ["O", 0.7841, 0.0051, 0.7057], ["O", 0.7378, 0.5504, 0.6985], ["O", 0.7322, 0.8959, 0.7902], ["Al", 0.6997, 0.0076, 0.6556], ["O", 0.7494, 0.159, 0.8065], ["Al", 0.3632, 0.387, 0.5562], ["O", 0.4968, 0.2818, 0.9366], ["O", 0.927, 0.8354, 0.7351], ["O", 0.9801, 0.4369, 0.7209], ["Hf", 0.8811, 0.543, 0.5808], ["O", 0.9368, 0.3666, 0.5682], ["Hf", 0.7292, 0.8359, 0.7275], ["O", 0.8284, 0.6815, 0.8916], ["Hf", 0.2008, 0.5213, 0.6184], ["O", 0.4017, 0.8416, 0.7916], ["O", 0.0301, 0.3405, 0.8233], ["O", 0.099, 0.7831, 0.9048], ["Hf", 0.1028, 0.2924, 0.567], ["O", 0.5838, 0.7252, 0.7317], ["O", 0.6029, 0.7513, 0.8602], ["O", 0.185, 0.9134, 0.6656], ["O", 0.5362, 0.6766, 0.553], ["O", 0.554, 0.0553, 0.6478], ["Hf", 0.4375, 0.1448, 0.5982], ["O", 0.4153, 0.2223, 0.6595], ["O", 0.4982, 0.0208, 0.5551], ["Al", 0.0095, 0.7564, 0.7766], ["Al", 0.2757, 0.2936, 0.6527], ["O", 0.6532, 0.1562, 0.9773], ["Al", 0.4757, 0.8335, 0.7432], ["O", 0.3606, 0.8914, 0.9787], ["O", 0.1617, 0.2247, 0.5086], ["O", 0.368, 0.3927, 0.9833], ["Al", 0.6292, 0.2028, 0.9216], ["O", 0.1863, 0.1796, 0.6778], ["O", 0.898, 0.3599, 0.4761], ["Hf", 0.6953, 0.3266, 0.8307], ["Hf", 0.6733, 0.0595, 0.5485], ["O", 0.4048, 0.4749, 0.6023], ["Hf", 0.49, 0.8401, 0.5544], ["Al", 0.3721, 0.4145, 0.7269], ["Hf", 0.2386, 0.8544, 0.6031], ["O", 0.4459, 0.8758, 0.4856], ["O", 0.8715, 0.3785, 0.9817], ["O", 0.2912, 0.4415, 0.7792], ["Al", 0.404, 0.7248, 0.6553], ["O", 0.7819, 0.0728, 0.6094], ["O", 0.7712, 0.3646, 0.7693], ["Hf", 0.4946, 0.1146, 0.7072], ["O", 0.4277, 0.8872, 0.8907], ["Al", 0.1549, 0.0627, 0.64], ["Hf", 0.5679, 0.5447, 0.59], ["Hf", 0.0129, 0.2909, 0.6875], ["Hf", 0.4522, 0.6855, 0.8888], ["Hf", 0.8382, 0.5186, 0.7475], ["O", 0.2117, 0.4484, 0.5562], ["O", 0.0362, 0.5756, 0.6079], ["O", 0.2247, 0.4676, 0.9347], ["O", 0.3801, 0.2582, 0.7423], ["Hf", 0.9575, 0.0105, 0.7228], ["O", 0.6376, 0.1971, 0.7228], ["O", 0.9685, 0.0039, 0.9153], ["O", 0.8882, 0.6219, 0.5231], ["O", 0.7152, 0.4335, 0.5873], ["O", 0.7779, 0.915, 0.8676], ["O", 0.4052, 0.2427, 0.5301], ["Hf", 0.1061, 0.3556, 0.8817], ["O", 0.0701, 0.1398, 0.595], ["O", 0.7144, 0.5313, 0.9546], ["Al", 0.7689, 0.2146, 0.7494], ["O", 0.6092, 0.2063, 0.5838], ["O", 0.2557, 0.1626, 0.8019], ["Hf", 0.7665, 0.744, 0.8305], ["O", 0.5999, 0.0788, 0.8901], ["O", 0.3061, 0.704, 0.9328], ["O", 0.7768, 0.2102, 0.5275], ["O", 0.9917, 0.4806, 0.9056], ["O", 0.2968, 0.3212, 0.8767], ["O", 0.1631, 0.8116, 0.7672], ["O", 0.0536, 0.2425, 0.95], ["O", 0.2893, 0.0319, 0.607], ["O", 0.6678, 0.8773, 0.5662], ["Hf", 0.9296, 0.8396, 0.9038], ["O", 0.3347, 0.0332, 0.7259], ["O", 0.8718, 0.9946, 0.5303], ["Al", 0.2665, 0.8174, 0.8121], ["O", 0.7191, 0.9292, 0.9521], ["O", 0.3027, 0.7956, 0.5394], ["Hf", 0.7831, 0.2764, 0.5939], ["O", 0.8677, 0.2931, 0.6503], ["O", 0.1256, 0.0409, 0.7485], ["O", 0.8903, 0.8329, 0.6084], ["O", 0.6956, 0.8491, 0.658], ["O", 0.6358, 0.0588, 0.4837], ["O", 0.7817, 0.6775, 0.7709], ["Hf", 0.165, 0.618, 0.9004], ["Al", 0.7987, 0.0131, 0.8197], ["O", 0.7533, 0.496, 0.8419], ["O", 0.5264, 0.312, 0.8264], ["O", 0.6713, 0.5724, 0.4898], ["Al", 0.5882, 0.5869, 0.7039], ["O", 0.3628, 0.7959, 0.7049], ["O", 0.1363, 0.2933, 0.7428], ["Hf", 0.8186, 0.5085, 0.9025], ["Hf", 0.6115, 0.9107, 0.9006], ["Hf", 0.3591, 0.3029, 0.8137], ["O", 0.0973, 0.9073, 0.5748], ["O", 0.2636, 0.6839, 0.6325], ["O", 0.2045, 0.934, 0.8471]]}, "definitions": "The barrier for holes is the channel's valence edge less the insulator's, and that for electrons is the insulator's conduction edge less the channel's. By our own rule, the glass's valence edge passes over one filled level for every 20 anions, which in oxides usually puts it 0.2 to 0.7 eV under the highest, and with nitrogen can put it further. Its conduction edge passes over up to as many empty levels that are spread over fewer than ten atoms.", "run_times": ["r²SCAN and HSE06 on the channel's crystal in our DFT code (8 atoms): 44 s on 16 vCPUs (Intel Xeon).", "melt, quench and vibrations of the glass with PET-MAD, 6 runs (112 atoms): 1,629 to 2,533 s each on 4 vCPUs (AMD EPYC).", "r²SCAN relaxation of the glass in our DFT code, 6 runs (112 atoms): 223 to 724 s each on 16 vCPUs (AMD EPYC, Intel Xeon).", "levels of the glass in our DFT code, once with HSE06 and twice with dielectric-dependent PBE0, 6 runs (112 atoms): 414 to 774 s each on 16 vCPUs (AMD EPYC, Intel Xeon).", "melt and quench of the insulator on the channel with PET-MAD, 10 runs (230 atoms): 593 to 1,357 s each on 16 vCPUs (AMD EPYC, Intel Xeon).", "r²SCAN relaxation of the stack in our DFT code, 10 runs (230 atoms): 301 to 715 s each on 16 vCPUs (AMD EPYC, Intel Xeon)."]}